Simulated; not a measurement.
{"formula": "Sn5O2(PO4)2", "space_group": "P-1", "property": "band gap", "method": {"name": "HSE06, without phonons or spin–orbit coupling, but for the values that name the coupling", "program": "dft", "known_error": "In our tests on 31 oxides and halides of Zn, Cd, Ga, In, Ge, Sn or Sb, HSE06's gap was nearly always narrower than the measured one, by 0.55 eV on average."}, "notes": ["The change that spin–orbit coupling makes to the gap is from HSE06 made self-consistent with it.", "Coordinates of k are in the reciprocal axes of the conventional cell."], "structure": {"cell": {"a": 7.209, "b": 7.233, "c": 12.994, "alpha": 88.56, "beta": 86.54, "gamma": 61.73}, "sites": [["Sn", "2i", -0.0023, 0.3064, 0.3349], ["Sn", "2i", 0.062, 0.7664, 0.3684], ["Sn", "2i", 0.1964, 0.194, 0.8819], ["Sn", "2i", 0.325, 0.6928, 0.1249], ["Sn", "2i", 0.4432, 0.7828, 0.6414], ["P", "2i", 0.0617, 0.8029, 0.8954], ["P", "2i", 0.4768, 0.2385, 0.6223], ["O", "2i", 0.061, 0.7084, 0.212], ["O", "2i", 0.0792, 0.7089, 0.0062], ["O", "2i", 0.1112, 0.6266, 0.8172], ["O", "2i", 0.1154, 0.9093, 0.6494], ["O", "2i", 0.1673, 0.025, 0.1144], ["O", "2i", 0.2232, 0.8839, 0.8808], ["O", "2i", 0.3194, 0.4737, 0.6134], ["O", "2i", 0.3473, 0.7908, 0.3051], ["O", "2i", 0.3582, 0.1197, 0.6655], ["O", "2i", 0.4105, 0.8519, 0.4824]], "relaxed_in": "r²SCAN", "starting_structure": "a calculated one from the Materials Project"}, "values": {"band_gap_eV": 3.54, "gap_type": "direct", "valence_top_at": "zone-boundary point k = (0, 0, 0.5)", "conduction_bottom_at": "zone-boundary point k = (0, 0, 0.5)", "least_direct_gap_eV": 3.54, "band_gap_with_spin_orbit_eV": 3.53, "least_direct_gap_with_spin_orbit_eV": 3.53}, "ground_state": {"method": "r²SCAN", "program": "dft", "energy_above_hull_meV_per_atom": 0, "band_gap_eV": 3.03, "band_gap_with_spin_orbit_eV": 3.01, "magnetic_order": "none"}, "run_times": {"this_property": ["HSE06 single point with band energies, 2 runs (34 atoms, 12 k-points): 34 s (bands at 1 k-point) and 49 s (bands at 5 k-points) on 16 vCPUs (AMD EPYC).", "HSE06+SOC single point with band energies (34 atoms, 12 k-points, bands at 1 k-point): 8.0 min on 8 vCPUs (AMD EPYC).", "Together these used 86 vCPU-minutes."]}}